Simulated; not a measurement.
{"formula": "Sr2ZnMoO6", "space_group": "Fm-3m", "property": "electronic permittivity and Born charges", "method": {"name": "HSE06 perturbation theory, with the ions held, on the structure from r²SCAN", "program": "dft", "known_error": "In our tests of HSE06 on 19 crystals without moments, the electronic permittivity was typically 2% from the measured one, and at worst 35% too low."}, "notes": ["The indices and the reflectance, at normal incidence, hold well below the gap and above the vibrations, and the polarisability is by Clausius and Mossotti's relation.", "Tensors have x along a and y in the plane of a and b, and a Born tensor is that of the atom at its site's listed position, with a row for each direction of the field.", "The remaining notes are on the crystal's structure and ground state.", "A real form can lie above another if it is made at high pressure or temperature. DFT can also misrank two forms, as r²SCAN puts rutile above anatase, and hcp Co above bcc.", "The gap in r²SCAN is typically 20 to 30% too narrow, by our tests."], "caution": "Some of these results are doubtful; see the notes after them.", "structure": {"cell": {"a": 7.927}, "sites": [["Sr", "8c", 0.25, 0.25, 0.25], ["Zn", "4a", 0, 0, 0], ["Mo", "4b", 0.5, 0.5, 0.5], ["O", "24e", 0.2594, 0, 0]], "relaxed_in": "r²SCAN", "starting_structure": "a calculated one from the Materials Project"}, "values": {"electronic_permittivity": 4.44, "refractive_index": 2.11, "principal_refractive_indices": [2.106, 2.106, 2.106], "birefringence": 0.0, "reflectance_below_the_gap": 0.127, "electronic_polarisability_Å3_per_formula_unit": 15.9, "electronic_permittivity_tensor": [[4.44, 0, 0], [0, 4.44, 0], [0, 0, 4.44]], "born_charges_e": [{"site": "Sr", "mean": 2.58}, {"site": "Zn", "mean": 3.22}, {"site": "Mo", "mean": 7.49}, {"site": "O", "mean": -2.65, "tensor": [[-4.3, 0, 0], [0, -1.82, 0], [0, 0, -1.82]]}]}, "ground_state": {"method": "r²SCAN", "program": "dft", "energy_above_hull_meV_per_atom": 13, "magnetic_order": "none"}, "notes_on_the_results": {"notes": ["The structure's stability wasn't tested in HSE06. In r²SCAN a vibration at Γ is imaginary, at 132i cm⁻¹.", "The remaining notes are on the crystal's structure and ground state.", "Another structure of this formula, a measured one (COD 1563082) in space group I4/m, lies 11 meV per atom below the crystal."]}, "run_times": {"this_property": ["HSE06 single point (10 atoms, 4×4×4 k-mesh): 11 s on 16 vCPUs (AMD EPYC).", "HSE06 DFPT permittivity and Born charges with their ground state (10 atoms, 4×4×4 k-mesh): 51 s on 16 vCPUs (AMD EPYC).", "Together these used 17 vCPU-minutes."]}}